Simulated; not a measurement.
{"formula": "K2MgCdAs2", "space_group": "P-4m2", "property": "band gap", "method": {"name": "HSE06, without phonons or spin–orbit coupling, but for the values that name the coupling", "program": "dft", "known_error": "In our tests on 150 semiconductors to which it gave 1 to 4 eV, HSE06 missed the measured gap by 0.3 eV on average, and was up to about 1 eV too narrow in ionic ones."}, "notes": ["In our tests on 16 gaps under 4 eV, HSE06 with the coupling was 0.2 eV narrower than measured on average, and it can be 1 eV narrower in an ionic crystal."], "structure": {"cell": {"a": 4.519, "c": 7.814}, "sites": [["K", "2g", 0, 0.5, 0.3551], ["Mg", "1a", 0, 0, 0], ["Cd", "1b", 0.5, 0.5, 0], ["As", "2g", 0, 0.5, 0.7991]], "relaxed_in": "r²SCAN+rVV10", "starting_structure": "a calculated one from the Open Quantum Materials Database"}, "values": {"band_gap_eV": 1.3, "gap_type": "indirect", "valence_top_at": "Z", "conduction_bottom_at": "Γ", "least_direct_gap_eV": 1.33, "least_direct_gap_at": "Γ", "band_gap_with_spin_orbit_eV": 1.21}, "ground_state": {"method": "r²SCAN+rVV10", "program": "dft", "energy_above_hull_meV_per_atom": 0, "band_gap_eV": 1.03, "magnetic_order": "none"}, "notes_on_the_results": {"notes": ["The gap with spin–orbit coupling is HSE06's, less the 0.09 eV that the coupling takes from the gap in r²SCAN on this structure."]}, "run_times": {"this_property": ["HSE06 single point with band energies (6 atoms, 108 k-points, bands at 1 k-point): 23 s on 16 vCPUs (Intel Xeon).", "r²SCAN single point, 2 runs (6 atoms): 6 s (256 k-points) and 9 s (75 k-points) on 4 vCPUs.", "r²SCAN single point with band energies, 3 runs (6 atoms, 75 k-points): from 9 s (bands at 5 k-points) to 15 s (bands at 63 k-points) on 4 vCPUs (Intel Xeon), summing to 35 s.", "r²SCAN+SOC single point with band energies (6 atoms, 75 k-points, with a search for the band edges over many further k-points): 10 s on 16 vCPUs (AMD EPYC).", "Together these used 12 vCPU-minutes.", "Of these, the runs added for a study of the band edges with spin–orbit coupling (methods run: r²SCAN, r²SCAN+SOC) used 6.0 vCPU-minutes.", "A calculation may also rest on runs that weren't added for it."]}}